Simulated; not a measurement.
{"material": "amorphous Ge₀.₇Ta₀.₃O₂.₁₅ on Ge", "family": "amorphous insulators on silicon, germanium and other cubic channels", "design": {"channel": "Ge", "host": "Ge", "guest": "Ta", "share": 0.3, "nitrogen": 0}, "what": "one periodic stack of amorphous Ge₀.₇Ta₀.₃O₂.₁₅ and Ge(001), with two interfaces", "formula": "Ta12Ge116O102", "method": "A stack is periodic, with two abrupt interfaces on Ge(001), and has no native oxide, interlayer, hydrogen or fixed charge. The insulator has just enough extra anions to take the electrons of the faces' cut bonds. The insulator was melted and quenched between the faces by the learned potential PET-MAD, with every mass set to 25 u, under restraints that keep the channel whole, its back bonds free of anions, the anions apart and the film unpolarised. Then r²SCAN relaxed it for up to about eight steps at one k-point, with the channel's inner planes held, and lined up the two sides by the potentials at their atoms. The insulator's edges are medians over 6 cells of the glass alone, which PET-MAD quenched and r²SCAN relaxed. They are from PBE0 with 1/ε∞ of exact exchange, in one snapshot of PET-MAD's zero-point and 300 K vibrations. The channel's edges are HSE06's at r²SCAN's lattice, with the valence edge raised as spin–orbit coupling raises r²SCAN's. The code is our DFT code, but for the channel's lattice and spin–orbit shift and the glass's ε∞, which are VASP's.", "check_against_measurements": {"summary": "This method failed its check, against internal photoemission from one group on 12 channels and photoemission from seven groups on silicon. Between channels, a change in the insulator's conduction edge over the channel's valence edge was 0.68 eV off (root mean square), where 0.5 was allowed and predicting no change gives 0.70. A change of insulator was 0.69 eV off for electrons, against 0.64, and 0.87 for holes, against 0.92. Without silica, both were about twice as far off as predicting no change. Against internal photoemission, the conduction edges of insulators other than silica lay 0.5 eV too low on silicon, on average, and 0.5 eV too high on germanium. Barriers for holes were 0.7 eV too high on average, and Al₂O₃'s and HfO₂'s on silicon 0.9 to 2.3 eV too high. Nine of the alloy channels weren't compared, SiGe among them. The channel's gap, which the barrier for electrons subtracts, is unchecked, as are the density, the permittivity and the bonds.", "properties": {}}, "caveats": ["The potential feels no long-range field, and it sets where the ions near the interface end up, and so the interface's dipole. Melting eight pairs again in r²SCAN moved their mean barriers by up to 0.7 eV, and the standard errors leave that out.", "A stack has a gap if r²SCAN gives it over 0.3 eV at its one k-point. The others are averaged in, and the mean is unsound if they are the majority.", "By our own rule, a cell is partly crystallised if its cations' strongest Bragg peak is over half a perfect crystal's. Glassy ones have 0.15 to 0.4 of it, and some lie between.", "The hybrid's gaps of these glasses can miss those of real films by about 2 eV either way. Silica's is 9.9 eV against a measured 8.9 (Afanas'ev and Stesmans, 2000)."], "this_stack": {"electron_barrier_ev": 1.46, "hole_barrier_ev": 4.751, "r2scan_gap_at_one_k_point_ev": 0.841}, "mean_of_all_stacks": {"electron_barrier_ev": 1.732, "hole_barrier_ev": 4.478, "percent_with_a_gap": 80.0}, "partly_crystallised": false, "strongest_bragg_peak_of_the_cations": 0.196, "mean_atom_of_the_channel_faces": {"bonds_to_insulator_anions": 2.125, "bonds_to_insulator_cations": 0.062, "bonds_along_the_face": 0.0, "share_with_under_four_bonds": 0.0}, "largest_force_left_ev_angstrom": 0.3, "quench_ps": 13.8, "structure_from_learned_potential": {"lattice_angstrom": [[11.361, 0.0, 0.0], [0.0, 11.361, 0.0], [0.0, 0.0, 33.99]], "sites_fractional": [["Ge", 0.0225, 0.0037, 0.4207], ["Ge", 0.1757, 0.2527, 0.4382], ["Ge", 0.9882, 0.4873, 0.4071], ["Ge", 0.2859, 0.7834, 0.4181], ["Ge", 0.4795, 0.9994, 0.4114], ["Ge", 0.7727, 0.2979, 0.4184], ["Ge", 0.5168, 0.5258, 0.4161], ["Ge", 0.7364, 0.7217, 0.4177], ["Ge", 0.1289, 0.3609, 0.3754], ["Ge", 0.3541, 0.1495, 0.3803], ["Ge", 0.1341, 0.8782, 0.3757], ["Ge", 0.3776, 0.6337, 0.3755], ["Ge", 0.6218, 0.3792, 0.3746], ["Ge", 0.8747, 0.1268, 0.3827], ["Ge", 0.6285, 0.8757, 0.3782], ["Ge", 0.8728, 0.6283, 0.3714], ["Ge", 0.9975, 0.2424, 0.3353], ["Ge", 0.2566, 0.0082, 0.3349], ["Ge", 0.0046, 0.7548, 0.3345], ["Ge", 0.2523, 0.4992, 0.3363], ["Ge", 0.4961, 0.2463, 0.3357], ["Ge", 0.7526, 0.0028, 0.3372], ["Ge", 0.5046, 0.7539, 0.3341], ["Ge", 0.7477, 0.5006, 0.3327], ["Ge", 0.125, 0.125, 0.2925], ["Ge", 0.375, 0.375, 0.2925], ["Ge", 0.125, 0.625, 0.2925], ["Ge", 0.375, 0.875, 0.2925], ["Ge", 0.625, 0.125, 0.2925], ["Ge", 0.875, 0.375, 0.2925], ["Ge", 0.625, 0.625, 0.2925], ["Ge", 0.875, 0.875, 0.2925], ["Ge", 0.0, 0.0, 0.2507], ["Ge", 0.25, 0.25, 0.2507], ["Ge", 0.0, 0.5, 0.2507], ["Ge", 0.25, 0.75, 0.2507], ["Ge", 0.5, 0.0, 0.2507], ["Ge", 0.75, 0.25, 0.2507], ["Ge", 0.5, 0.5, 0.2507], ["Ge", 0.75, 0.75, 0.2507], ["Ge", 0.125, 0.375, 0.2089], ["Ge", 0.375, 0.125, 0.2089], ["Ge", 0.125, 0.875, 0.2089], ["Ge", 0.375, 0.625, 0.2089], ["Ge", 0.625, 0.375, 0.2089], ["Ge", 0.875, 0.125, 0.2089], ["Ge", 0.625, 0.875, 0.2089], ["Ge", 0.875, 0.625, 0.2089], ["Ge", 0.0, 0.25, 0.1671], ["Ge", 0.25, 0.0, 0.1671], ["Ge", 0.0, 0.75, 0.1671], ["Ge", 0.25, 0.5, 0.1671], ["Ge", 0.5, 0.25, 0.1671], ["Ge", 0.75, 0.0, 0.1671], ["Ge", 0.5, 0.75, 0.1671], ["Ge", 0.75, 0.5, 0.1671], ["Ge", 0.125, 0.125, 0.1253], ["Ge", 0.375, 0.375, 0.1253], ["Ge", 0.125, 0.625, 0.1253], ["Ge", 0.375, 0.875, 0.1253], ["Ge", 0.625, 0.125, 0.1253], ["Ge", 0.875, 0.375, 0.1253], ["Ge", 0.625, 0.625, 0.1253], ["Ge", 0.875, 0.875, 0.1253], ["Ge", 0.0002, 0.9941, 0.0835], ["Ge", 0.2528, 0.2522, 0.0848], ["Ge", 0.9938, 0.5058, 0.0821], ["Ge", 0.2492, 0.7514, 0.0821], ["Ge", 0.4941, 0.002, 0.0848], ["Ge", 0.7488, 0.2554, 0.083], ["Ge", 0.4999, 0.4957, 0.0814], ["Ge", 0.7518, 0.7496, 0.0842], ["Ge", 0.125, 0.3731, 0.0452], ["Ge", 0.3814, 0.1351, 0.043], ["Ge", 0.1215, 0.8725, 0.0383], ["Ge", 0.3694, 0.6201, 0.0412], ["Ge", 0.6353, 0.382, 0.037], ["Ge", 0.8716, 0.1198, 0.0454], ["Ge", 0.6131, 0.8685, 0.047], ["Ge", 0.8899, 0.6526, 0.0391], ["Ge", 0.0138, 0.2298, 0.0074], ["Ge", 0.2275, 0.0378, 0.0053], ["Ge", 0.0606, 0.727, 0.9828], ["Ge", 0.2273, 0.5084, 0.001], ["Ge", 0.5381, 0.2201, 0.9992], ["Ge", 0.7283, 0.0038, 0.0092], ["Ge", 0.5116, 0.7309, 0.0023], ["Ge", 0.7407, 0.5477, 0.9997], ["O", 0.9484, 0.5197, 0.6612], ["O", 0.9187, 0.5151, 0.7942], ["O", 0.6646, 0.9536, 0.5211], ["O", 0.7498, 0.3127, 0.8191], ["O", 0.3377, 0.3587, 0.5416], ["O", 0.5403, 0.3287, 0.8748], ["O", 0.0505, 0.6944, 0.7795], ["O", 0.1203, 0.1357, 0.9857], ["O", 0.6116, 0.6639, 0.7106], ["O", 0.2023, 0.9548, 0.5417], ["O", 0.7978, 0.9036, 0.9761], ["Ta", 0.6573, 0.7866, 0.7451], ["Ta", 0.1198, 0.9838, 0.75], ["O", 0.2894, 0.0555, 0.6013], ["O", 0.323, 0.7424, 0.6971], ["Ta", 0.4182, 0.477, 0.5149], ["O", 0.1891, 0.9216, 0.8942], ["Ge", 0.8035, 0.0257, 0.7726], ["O", 0.7179, 0.5268, 0.8405], ["O", 0.2844, 0.2668, 0.475], ["O", 0.6244, 0.6398, 0.9816], ["O", 0.0818, 0.1452, 0.7809], ["O", 0.4282, 0.085, 0.5286], ["O", 0.2017, 0.7555, 0.9583], ["O", 0.698, 0.144, 0.8776], ["Ta", 0.933, 0.4172, 0.9291], ["O", 0.9592, 0.784, 0.8543], ["Ge", 0.3304, 0.6509, 0.6566], ["O", 0.4524, 0.881, 0.5615], ["O", 0.33, 0.0159, 0.8221], ["O", 0.8868, 0.9552, 0.6723], ["O", 0.6575, 0.2016, 0.5338], ["Ge", 0.0466, 0.1966, 0.8295], ["Ge", 0.5991, 0.6141, 0.8292], ["O", 0.4447, 0.0978, 0.8895], ["O", 0.1201, 0.9196, 0.8113], ["O", 0.879, 0.5672, 0.5811], ["O", 0.466, 0.5534, 0.8141], ["O", 0.6115, 0.9052, 0.9185], ["O", 0.8754, 0.408, 0.4327], ["O", 0.8522, 0.3418, 0.8904], ["Ge", 0.9216, 0.861, 0.712], ["O", 0.9358, 0.9516, 0.7572], ["O", 0.8196, 0.7554, 0.7235], ["O", 0.7057, 0.9511, 0.7423], ["O", 0.3918, 0.8885, 0.4344], ["O", 0.0068, 0.3409, 0.8318], ["O", 0.6279, 0.6212, 0.435], ["O", 0.5011, 0.846, 0.7442], ["Ge", 0.0782, 0.7666, 0.8227], ["O", 0.7558, 0.9785, 0.8182], ["Ge", 0.0015, 0.2841, 0.6424], ["Ge", 0.0959, 0.5099, 0.6757], ["O", 0.8981, 0.7466, 0.6375], ["O", 0.7737, 0.7387, 0.9056], ["O", 0.9874, 0.9204, 0.4635], ["Ge", 0.6357, 0.2468, 0.8449], ["O", 0.9174, 0.2455, 0.6834], ["O", 0.3202, 0.7136, 0.7821], ["Ge", 0.7427, 0.8556, 0.5525], ["O", 0.5472, 0.92, 0.8388], ["O", 0.3876, 0.8224, 0.8878], ["Ge", 0.2039, 0.9971, 0.8509], ["Ta", 0.4917, 0.734, 0.5813], ["O", 0.2347, 0.5114, 0.5026], ["O", 0.8333, 0.388, 0.5259], ["O", 0.1914, 0.4985, 0.7955], ["Ge", 0.9177, 0.6989, 0.8948], ["Ge", 0.8077, 0.0501, 0.861], ["O", 0.5566, 0.0661, 0.4535], ["O", 0.9272, 0.5488, 0.8826], ["O", 0.0923, 0.5719, 0.4339], ["O", 0.034, 0.687, 0.5026], ["O", 0.4407, 0.4865, 0.4598], ["Ge", 0.1522, 0.6203, 0.4782], ["Ge", 0.2488, 0.43, 0.9118], ["O", 0.0181, 0.9444, 0.5982], ["Ge", 0.5378, 0.831, 0.8807], ["O", 0.4886, 0.2731, 0.9539], ["O", 0.5767, 0.4255, 0.5224], ["Ge", 0.3549, 0.8029, 0.7428], ["O", 0.9788, 0.7429, 0.9395], ["O", 0.1556, 0.141, 0.8597], ["Ta", 0.8568, 0.4335, 0.838], ["Ge", 0.9229, 0.4271, 0.5657], ["O", 0.8082, 0.7463, 0.4631], ["Ge", 0.0564, 0.5321, 0.7692], ["O", 0.9431, 0.298, 0.9672], ["O", 0.303, 0.004, 0.9611], ["O", 0.5702, 0.6853, 0.873], ["O", 0.842, 0.1694, 0.7583], ["O", 0.6959, 0.2792, 0.464], ["O", 0.9051, 0.3295, 0.6052], ["Ge", 0.8949, 0.8963, 0.6246], ["O", 0.7153, 0.5499, 0.6439], ["O", 0.6578, 0.7135, 0.7935], ["Ta", 0.5777, 0.082, 0.5071], ["O", 0.0765, 0.8582, 0.7145], ["O", 0.301, 0.2888, 0.9026], ["O", 0.2531, 0.7298, 0.4657], ["O", 0.0289, 0.37, 0.7485], ["Ge", 0.7601, 0.8773, 0.9275], ["O", 0.5431, 0.1614, 0.8136], ["O", 0.3519, 0.7278, 0.6126], ["O", 0.4387, 0.6112, 0.5467], ["O", 0.1976, 0.583, 0.6464], ["O", 0.4543, 0.5537, 0.659], ["O", 0.132, 0.1863, 0.5448], ["Ta", 0.2992, 0.5916, 0.8224], ["Ge", 0.5926, 0.6239, 0.6621], ["Ta", 0.9836, 0.2232, 0.734], ["O", 0.4359, 0.7999, 0.964], ["O", 0.8542, 0.9713, 0.9013], ["O", 0.578, 0.7431, 0.6296], ["O", 0.0728, 0.1622, 0.6229], ["O", 0.0874, 0.5727, 0.9877], ["O", 0.2993, 0.5129, 0.8723], ["O", 0.8829, 0.8397, 0.534], ["Ge", 0.6977, 0.3373, 0.5118], ["O", 0.7674, 0.928, 0.5974], ["Ge", 0.4688, 0.0516, 0.8403], ["O", 0.0939, 0.1038, 0.7128], ["Ta", 0.1762, 0.3295, 0.5185], ["O", 0.6375, 0.1072, 0.984], ["O", 0.0671, 0.4214, 0.5496], ["Ge", 0.8563, 0.6002, 0.6308], ["Ta", 0.3024, 0.8597, 0.9341], ["Ta", 0.1292, 0.0631, 0.5832], ["O", 0.0965, 0.4208, 0.917], ["O", 0.8189, 0.5086, 0.956], ["Ge", 0.3429, 0.9873, 0.5574], ["O", 0.075, 0.3234, 0.4739], ["O", 0.1943, 0.7014, 0.8479], ["O", 0.6476, 0.738, 0.5555], ["O", 0.1201, 0.3619, 0.6631], ["Ge", 0.9338, 0.796, 0.4877], ["O", 0.2753, 0.9372, 0.7451], ["O", 0.9265, 0.1078, 0.8371], ["O", 0.1292, 0.1032, 0.4385], ["O", 0.3049, 0.4798, 0.9569], ["Ge", 0.4467, 0.2447, 0.9059], ["O", 0.1098, 0.5698, 0.7219]]}, "structure_after_r2scan": {"lattice_angstrom": [[11.361, 0.0, 0.0], [0.0, 11.361, 0.0], [0.0, 0.0, 33.99]], "sites_fractional": [["Ge", 0.0193, 0.0087, 0.4184], ["Ge", 0.1771, 0.2523, 0.4328], ["Ge", 0.9715, 0.4829, 0.4091], ["Ge", 0.2842, 0.7896, 0.4158], ["Ge", 0.4775, 0.9994, 0.4072], ["Ge", 0.7614, 0.288, 0.4198], ["Ge", 0.5134, 0.5301, 0.4128], ["Ge", 0.7297, 0.7234, 0.416], ["Ge", 0.1171, 0.3679, 0.3751], ["Ge", 0.3501, 0.1486, 0.3794], ["Ge", 0.1293, 0.8802, 0.3748], ["Ge", 0.3731, 0.6371, 0.374], ["Ge", 0.6158, 0.3756, 0.3754], ["Ge", 0.8698, 0.1263, 0.3822], ["Ge", 0.6253, 0.8758, 0.3765], ["Ge", 0.8659, 0.6259, 0.3715], ["Ge", 0.9945, 0.2421, 0.3346], ["Ge", 0.2547, 0.0072, 0.3338], ["Ge", 0.0013, 0.7514, 0.3343], ["Ge", 0.2489, 0.4992, 0.3355], ["Ge", 0.4927, 0.2438, 0.3346], ["Ge", 0.7513, 0.0014, 0.3358], ["Ge", 0.5037, 0.7529, 0.3326], ["Ge", 0.7441, 0.4963, 0.3325], ["Ge", 0.125, 0.125, 0.2925], ["Ge", 0.375, 0.375, 0.2925], ["Ge", 0.125, 0.625, 0.2925], ["Ge", 0.375, 0.875, 0.2925], ["Ge", 0.625, 0.125, 0.2925], ["Ge", 0.875, 0.375, 0.2925], ["Ge", 0.625, 0.625, 0.2925], ["Ge", 0.875, 0.875, 0.2925], ["Ge", 0.0, 0.0, 0.2507], ["Ge", 0.25, 0.25, 0.2507], ["Ge", 0.0, 0.5, 0.2507], ["Ge", 0.25, 0.75, 0.2507], ["Ge", 0.5, 0.0, 0.2507], ["Ge", 0.75, 0.25, 0.2507], ["Ge", 0.5, 0.5, 0.2507], ["Ge", 0.75, 0.75, 0.2507], ["Ge", 0.125, 0.375, 0.2089], ["Ge", 0.375, 0.125, 0.2089], ["Ge", 0.125, 0.875, 0.2089], ["Ge", 0.375, 0.625, 0.2089], ["Ge", 0.625, 0.375, 0.2089], ["Ge", 0.875, 0.125, 0.2089], ["Ge", 0.625, 0.875, 0.2089], ["Ge", 0.875, 0.625, 0.2089], ["Ge", 0.0, 0.25, 0.1671], ["Ge", 0.25, 0.0, 0.1671], ["Ge", 0.0, 0.75, 0.1671], ["Ge", 0.25, 0.5, 0.1671], ["Ge", 0.5, 0.25, 0.1671], ["Ge", 0.75, 0.0, 0.1671], ["Ge", 0.5, 0.75, 0.1671], ["Ge", 0.75, 0.5, 0.1671], ["Ge", 0.125, 0.125, 0.1253], ["Ge", 0.375, 0.375, 0.1253], ["Ge", 0.125, 0.625, 0.1253], ["Ge", 0.375, 0.875, 0.1253], ["Ge", 0.625, 0.125, 0.1253], ["Ge", 0.875, 0.375, 0.1253], ["Ge", 0.625, 0.625, 0.1253], ["Ge", 0.875, 0.875, 0.1253], ["Ge", 0.0023, 0.9925, 0.0833], ["Ge", 0.2534, 0.2522, 0.0846], ["Ge", 0.9946, 0.5059, 0.0818], ["Ge", 0.2508, 0.7502, 0.0825], ["Ge", 0.4948, 0.0012, 0.0849], ["Ge", 0.7504, 0.2539, 0.083], ["Ge", 0.5031, 0.4929, 0.082], ["Ge", 0.7519, 0.7492, 0.0837], ["Ge", 0.1264, 0.3736, 0.0438], ["Ge", 0.3846, 0.1358, 0.0426], ["Ge", 0.1271, 0.8728, 0.0376], ["Ge", 0.3749, 0.6195, 0.0421], ["Ge", 0.6367, 0.38, 0.0362], ["Ge", 0.8742, 0.1192, 0.0448], ["Ge", 0.6118, 0.8677, 0.0457], ["Ge", 0.8907, 0.6521, 0.038], ["Ge", 0.0185, 0.2266, 0.0066], ["Ge", 0.2332, 0.0369, 0.0058], ["Ge", 0.0588, 0.731, 0.9837], ["Ge", 0.2353, 0.5099, 0.0011], ["Ge", 0.541, 0.2183, 0.9983], ["Ge", 0.7301, 0.0027, 0.0094], ["Ge", 0.5108, 0.7292, 0.0006], ["Ge", 0.7407, 0.5473, 0.0001], ["O", 0.9439, 0.5412, 0.6633], ["O", 0.924, 0.5182, 0.7929], ["O", 0.6729, 0.9796, 0.5128], ["O", 0.7584, 0.3136, 0.819], ["O", 0.3328, 0.3656, 0.5366], ["O", 0.545, 0.3269, 0.8728], ["O", 0.0532, 0.6997, 0.78], ["O", 0.1238, 0.1309, 0.9854], ["O", 0.5941, 0.6952, 0.704], ["O", 0.1995, 0.9727, 0.5332], ["O", 0.8013, 0.8987, 0.9774], ["Ta", 0.6466, 0.8, 0.7434], ["Ta", 0.1079, 0.9859, 0.7476], ["O", 0.2932, 0.0805, 0.5895], ["O", 0.329, 0.7657, 0.6907], ["Ta", 0.4116, 0.4844, 0.5101], ["O", 0.1987, 0.9424, 0.89], ["Ge", 0.7974, 0.0462, 0.7697], ["O", 0.7227, 0.5303, 0.8377], ["O", 0.2791, 0.2728, 0.4717], ["O", 0.6263, 0.6398, 0.9802], ["O", 0.0424, 0.1348, 0.7818], ["O", 0.4328, 0.0934, 0.5145], ["O", 0.1815, 0.7732, 0.9507], ["O", 0.7116, 0.1478, 0.8788], ["Ta", 0.937, 0.4158, 0.9293], ["O", 0.9788, 0.787, 0.8573], ["Ge", 0.3261, 0.6673, 0.6517], ["O", 0.4427, 0.8979, 0.5555], ["O", 0.3576, 0.9923, 0.8187], ["O", 0.881, 0.9711, 0.664], ["O", 0.6384, 0.2152, 0.5385], ["Ge", 0.0539, 0.1976, 0.8302], ["Ge", 0.6021, 0.614, 0.826], ["O", 0.4479, 0.0991, 0.8864], ["O", 0.1242, 0.9249, 0.809], ["O", 0.875, 0.573, 0.5813], ["O", 0.4702, 0.5503, 0.8105], ["O", 0.6102, 0.8876, 0.9243], ["O", 0.8562, 0.4044, 0.435], ["O", 0.8557, 0.3467, 0.889], ["Ge", 0.9098, 0.8767, 0.7038], ["O", 0.9213, 0.9726, 0.7473], ["O", 0.8044, 0.7772, 0.7177], ["O", 0.6871, 0.9658, 0.7477], ["O", 0.3906, 0.8925, 0.4331], ["O", 0.0103, 0.3412, 0.8292], ["O", 0.6221, 0.6231, 0.4342], ["O", 0.4902, 0.857, 0.747], ["Ge", 0.0893, 0.7721, 0.8226], ["O", 0.8061, 0.0058, 0.8182], ["Ge", 0.0121, 0.2873, 0.6397], ["Ge", 0.0931, 0.524, 0.674], ["O", 0.8949, 0.7614, 0.6337], ["O", 0.7742, 0.7401, 0.9006], ["O", 0.9784, 0.9286, 0.4615], ["Ge", 0.6464, 0.2456, 0.8452], ["O", 0.9285, 0.246, 0.6805], ["O", 0.3184, 0.7017, 0.775], ["Ge", 0.7334, 0.8731, 0.5449], ["O", 0.5829, 0.9228, 0.8431], ["O", 0.3955, 0.8379, 0.8861], ["Ge", 0.225, 0.0031, 0.845], ["Ta", 0.4816, 0.7487, 0.5729], ["O", 0.2268, 0.518, 0.4986], ["O", 0.8262, 0.394, 0.5269], ["O", 0.1914, 0.4993, 0.7953], ["Ge", 0.9211, 0.6992, 0.8948], ["Ge", 0.8321, 0.0622, 0.8655], ["O", 0.5662, 0.0768, 0.4438], ["O", 0.9317, 0.5503, 0.881], ["O", 0.0713, 0.5807, 0.4337], ["O", 0.0329, 0.6999, 0.502], ["O", 0.4317, 0.4854, 0.4554], ["Ge", 0.1441, 0.6294, 0.4753], ["Ge", 0.2534, 0.4346, 0.9111], ["O", 0.0122, 0.9602, 0.591], ["Ge", 0.546, 0.8274, 0.8822], ["O", 0.4934, 0.2704, 0.9522], ["O", 0.5731, 0.4407, 0.5182], ["Ge", 0.3483, 0.8056, 0.7396], ["O", 0.9579, 0.7294, 0.9435], ["O", 0.1975, 0.1547, 0.8407], ["Ta", 0.8633, 0.4374, 0.8375], ["Ge", 0.9219, 0.4347, 0.5649], ["O", 0.8034, 0.7489, 0.4614], ["Ge", 0.0605, 0.5382, 0.7684], ["O", 0.9508, 0.2911, 0.9644], ["O", 0.3098, 0.0045, 0.961], ["O", 0.5617, 0.6815, 0.8694], ["O", 0.8261, 0.1889, 0.7532], ["O", 0.6901, 0.2585, 0.4695], ["O", 0.9112, 0.3369, 0.6046], ["Ge", 0.8893, 0.9087, 0.6165], ["O", 0.7137, 0.5635, 0.6454], ["O", 0.6559, 0.7116, 0.789], ["Ta", 0.5876, 0.1085, 0.4973], ["O", 0.0634, 0.8641, 0.7105], ["O", 0.305, 0.2928, 0.9017], ["O", 0.251, 0.7322, 0.4631], ["O", 0.0323, 0.3731, 0.7466], ["Ge", 0.7621, 0.8693, 0.9292], ["O", 0.5643, 0.1535, 0.8128], ["O", 0.3476, 0.7404, 0.6074], ["O", 0.4286, 0.6232, 0.5406], ["O", 0.1891, 0.6047, 0.6447], ["O", 0.4477, 0.5676, 0.6553], ["O", 0.1138, 0.2013, 0.5399], ["Ta", 0.305, 0.5911, 0.8199], ["Ge", 0.5852, 0.6399, 0.6567], ["Ta", 0.98, 0.2294, 0.7331], ["O", 0.4226, 0.7864, 0.9624], ["O", 0.8525, 0.9648, 0.9032], ["O", 0.5771, 0.746, 0.6197], ["O", 0.0875, 0.1692, 0.6202], ["O", 0.1001, 0.5798, 0.9877], ["O", 0.3007, 0.5154, 0.8703], ["O", 0.8761, 0.8445, 0.5312], ["Ge", 0.6894, 0.3425, 0.5154], ["O", 0.7576, 0.9369, 0.5915], ["Ge", 0.4885, 0.0442, 0.8394], ["O", 0.1029, 0.1167, 0.7145], ["Ta", 0.1688, 0.3428, 0.5126], ["O", 0.6404, 0.1053, 0.9832], ["O", 0.0617, 0.4358, 0.5457], ["Ge", 0.8532, 0.6132, 0.6302], ["Ta", 0.3012, 0.8659, 0.9319], ["Ta", 0.1285, 0.0767, 0.5756], ["O", 0.1008, 0.4264, 0.9164], ["O", 0.8231, 0.5029, 0.957], ["Ge", 0.3427, 0.0096, 0.5457], ["O", 0.0718, 0.333, 0.4685], ["O", 0.2148, 0.7137, 0.8446], ["O", 0.6335, 0.7596, 0.5454], ["O", 0.1215, 0.3796, 0.6588], ["Ge", 0.9289, 0.8022, 0.4849], ["O", 0.2618, 0.935, 0.7431], ["O", 0.9727, 0.1181, 0.8637], ["O", 0.1226, 0.1073, 0.4388], ["O", 0.3108, 0.4857, 0.9557], ["Ge", 0.4501, 0.2447, 0.9042], ["O", 0.1155, 0.5736, 0.7213]]}, "definitions": "The barrier for holes is the channel's valence edge less the insulator's, and that for electrons is the insulator's conduction edge less the channel's. By our own rule, the glass's valence edge passes over one filled level for every 20 anions, which in oxides usually puts it 0.2 to 0.7 eV under the highest, and with nitrogen can put it further. Its conduction edge passes over up to as many empty levels that are spread over fewer than ten atoms.", "run_times": ["r²SCAN and HSE06 on the channel's crystal in our DFT code (8 atoms): 44 s on 16 vCPUs (Intel Xeon).", "melt, quench and vibrations of the glass with PET-MAD, 6 runs (107 atoms): 1,189 to 2,142 s each on 4 vCPUs (AMD EPYC, Intel Xeon).", "r²SCAN relaxation of the glass in our DFT code, 6 runs (107 atoms): 182 to 937 s each on 16 vCPUs (AMD EPYC, Intel Xeon).", "levels of the glass in our DFT code, once with HSE06 and twice with dielectric-dependent PBE0, 6 runs (107 atoms): 372 to 772 s each on 16 vCPUs (AMD EPYC, Intel Xeon).", "melt and quench of the insulator on the channel with PET-MAD, 10 runs (230 atoms): 1,084 to 1,915 s each on 16 vCPUs (AMD EPYC).", "r²SCAN relaxation of the stack in our DFT code, 10 runs (230 atoms): 247 to 568 s each on 16 vCPUs (Intel Xeon)."]}